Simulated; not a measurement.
{"formula": "Cu2SiSe3", "space_group": "Cc", "property": "point defect", "of": {"defect": "interstitial Se"}, "method": {"name": "r²SCAN supercell at one k-point, searched from several starting structures in PBEsol, corrected for its size, and set against HSE06's band edges", "program": "VASP 6.6.1, with our DFT code for the band edges and the permittivity, and pydefect 0.10.1 for the correction", "known_error": "This sort of defect wasn't checked systematically, but donors' levels deeper than 0.1 eV were 0.4 eV from measured ones on average, and anion vacancies' 0.6 eV; formation energies were 0.5 eV off for Schottky and Frenkel pairs, nearly all in halides, and a like calculation of neutral oxygen vacancies was 0.8 eV off."}, "notes": ["Charges from 0 to −2 were calculated, in a supercell of 48 atoms whose images lie 10.2 Å apart. There, at one mean-value k-point, away from Γ, VASP relaxed nine defect structures with PBEsol, and then, with r²SCAN, the best at each charge that the defect held. A relaxation stops, often at its first step in the second functional, once it is predicted to gain under 4 meV more in the first or 8 meV in the second, and that gain is counted. One that runs out of steps may have up to 50 meV left. The size correction (after Kumagai and Oba) uses a static permittivity of 11.2 to 13.8 by axis.", "Only its likeliest places were calculated, so a lower one may have been missed. Only the nearest neighbours are listed, so longer bonds may be left out.", "The remaining notes are on the crystal's structure and ground state.", "r²SCAN puts Cu's and Ag's filled d levels too high, so such a compound's gap is typically 0.6 to 1.1 eV too narrow, and can close."], "caution": "Some of these results are doubtful; see the notes after them.", "values": {"host_band_gap_eV": 1.4, "stable_charges": [0, -2], "further_charges_may_be_stable": true, "transition_levels": [{"charges": "0/-2", "above_valence_band_eV": 1.2, "below_conduction_band_eV": 0.19}], "formation_energy_with_fermi_level_at_valence_band_top_eV": {"0": 2.66, "-2": 5.06}, "formation_energy_with_fermi_level_in_mid_gap_eV": 2.66, "growth_for_these_energies": {"favours_the_defect": "most", "chemical_potentials_from_elements_at_0_K_eV": {"Se": -0.62}, "in_equilibrium_with": ["the phases into which the crystal would decompose, in its place", "solid Cu₃SiSe₄ from OQMD", "solid SiSe₂ (structure by analogy)"]}}, "structure": {"cell": {"a": 6.676, "b": 11.727, "c": 6.681, "beta": 108.48}, "sites": [["Cu", "4a", 0, 0.0867, 0], ["Cu", "4a", 0.0088, 0.2548, 0.5013], ["Si", "4a", 0.0262, 0.4151, 0.0227], ["Se", "4a", 0.3828, 0.4152, 0.1217], ["Se", "4a", 0.3876, 0.0786, 0.143], ["Se", "4a", 0.3875, 0.2418, 0.6251]], "relaxed_in": "r²SCAN", "starting_structure": "a calculated one from the Materials Project"}, "ground_state": {"method": "r²SCAN", "program": "our DFT code", "energy_above_hull_meV_per_atom": 19, "magnetic_order": "none"}, "notes_on_the_results": {"notes": ["Aligned by the mean electrostatic potential, HSE06's valence-band top lies 0.57 eV below r²SCAN's, and its conduction-band bottom 0.14 eV above r²SCAN's, whose gap is 0.68 eV with the supercell's settings. Unless it is said below, a deep level stays put while those edges move, so its depth changes by that edge's shift.", "The level (0/−2) takes more than one electron at once (negative U), and there the charge −1 lies at most 0.19 eV higher (as 0 with a free electron).", "At a charge of −2, it has 2 Si at 2.30 to 2.34 Å and 1 Cu at 2.36 Å, and one Cu atom has moved 1.6 Å off its site. At a charge of 0, it has 1 Si at 2.24 Å, 1 Se at 2.35 Å and 2 Cu at 2.71 to 2.83 Å, and one Se atom has moved 0.9 Å away from it.", "These energies put the crystal 19 meV per atom above its competing phases of other formulas, which is within the functional's error, so it is taken as level with them, which narrows the chemical potentials' range or fixes them. From its element at 0 K, whatever else that would form, it costs 0.62 eV less.", "No run was made at a positive charge, since the search stops where PBEsol shows no level of the defect's own for more holes, so such a state isn't ruled out. That near the conduction-band bottom, and at so high a charge, (0/−2) may not lie in the gap at all, given the error of the correction for the cell's size."]}, "run_times": {"this_property": ["Our DFT code, r²SCAN single point (12 atoms, 36 k-points): 16 s on 4 vCPUs (AMD EPYC).", "Our DFT code, HSE06 single point with band energies (12 atoms, 4×4×4 k-mesh, bands at 1 k-point): 2.0 min on 16 vCPUs (AMD EPYC).", "Our DFT code, r²SCAN single point with band energies (12 atoms, 80 k-points, bands at 4 k-points): 26 s on 4 vCPUs (AMD EPYC).", "Our DFT code, r²SCAN DFPT Γ-point phonons, permittivity and Born charges with their ground state (12 atoms, 180 k-points, 180-point k-mesh for the density and further k-points of its own for the field's response): 3.1 min on 16 vCPUs (AMD EPYC).", "pydefect, finite-size charge corrections, 5 runs: 2 to 3 s each on 4 vCPUs (AMD EPYC), summing to 12 s.", "Its runs, timed or not, include those on the perfect crystal, and any on an element, but not those behind its hull of competing phases."]}}